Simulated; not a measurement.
{"formula": "CdGaBO4", "space_group": "I-4", "property": "Bader charges", "method": {"name": "r²SCAN, with Bader's analysis of the density", "program": "our DFT code", "known_error": "In our tests on over 100 crystals, our DFT code's and VASP's mean charges of an element differed by 0.01 e in the median, and by about 0.3 e at most, in perchlorates, where our DFT code's match a calculation with all the electrons."}, "notes": ["A Bader charge is not an oxidation state: in a salt it's usually smaller, and in an alloy it also counts how the atoms share the space.", "Our own script averages the atoms' charges, and gives any maximum of the density on a bond between two like atoms of a non-metal or metalloid to those atoms.", "The remaining notes are on the crystal's structure and ground state.", "The gap in r²SCAN is typically 20 to 30% too narrow, by our tests."], "structure": {"cell": {"a": 4.828, "c": 7.043}, "sites": [["Cd", "2a", 0, 0, 0], ["Ga", "2b", 0, 0, 0.5], ["B", "2c", 0, 0.5, 0.25], ["O", "8g", 0.1482, 0.2894, 0.3633]], "relaxed_in": "r²SCAN", "starting_structure": "a calculated one, made by putting other elements into a structure from the Materials Project or the Crystallography Open Database and relaxing it with the learned potential PET-OMat"}, "values": {"mean_charges_e": {"Cd": 1.34, "Ga": 1.97, "B": 2.43, "O": -1.44}, "mean_basin_volumes_Å3": {"Cd": 15.7, "Ga": 8.7, "B": 1.2, "O": 14.1}}, "ground_state": {"method": "r²SCAN", "program": "our DFT code", "energy_above_hull_meV_per_atom": 9, "magnetic_order": "none"}, "run_times": {"this_property": ["Our DFT code, r²SCAN single point with Bader charges (7 atoms, 8×8×8 k-mesh): 24 s on 4 vCPUs (Intel Xeon)."]}}